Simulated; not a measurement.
{"formula": "Pa2O2SeS2", "space_group": "R-3m", "property": "spin–orbit splittings at the band edges", "method": {"name": "r²SCAN with spin–orbit coupling", "program": "dft", "known_error": "In our tests on 11 semiconductors with no atom heavier than tellurium, r²SCAN's split-off energies were typically 5% under the measured ones (in Carrier and Wei, arXiv:cond-mat/0403409), while its gaps are usually too narrow, and its spin splittings have had only one test against measurement (Sakano et al., arXiv:1205.3005)."}, "notes": ["The bands, and so the gap, were made self-consistent with spin–orbit coupling, with no atom moved.", "The crystal has an inversion, which with time reversal keeps every level twofold, so no band's spins are split.", "The remaining notes are on the crystal's structure and ground state.", "Few compounds of Pa have been made, so a missing competing phase is likelier than usual.", "With spin–orbit coupling a gap in r²SCAN+rVV10 is usually too narrow, so it needn't be nearer the real one than the gap without."], "caution": "The crystal's structure or ground state is in some doubt; see the notes after the results.", "values": {"r²SCAN_gap_without_the_coupling_eV": 0.91, "r²SCAN_gap_with_the_coupling_eV": 0.61, "valence_top_at": "Γ", "conduction_bottom_at": "Γ", "valence_spin_splitting_meV": 0, "valence_spin_splitting_coefficient_α_eV_Å": 0, "conduction_spin_splitting_meV": 0, "conduction_spin_splitting_coefficient_α_eV_Å": 0}, "structure": {"cell": {"a": 3.832, "c": 32.101}, "sites": [["Pa", "6c", 0, 0, 0.4036], ["O", "6c", 0, 0, 0.2695], ["Se", "3a", 0, 0, 0], ["S", "6c", 0, 0, 0.1212]], "relaxed_in": "r²SCAN+rVV10", "starting_structure": "a calculated one from the Alexandria database"}, "ground_state": {"method": "r²SCAN+rVV10", "program": "dft", "energy_above_hull_meV_per_atom": 18, "magnetic_order": "none"}, "notes_on_the_results": {"notes": ["Without the coupling, neither edge is a threefold level that lies clear of the other bands, so no split-off energy is given.", "The remaining notes are on the crystal's structure and ground state.", "At its size, the gap in r²SCAN+rVV10 is typically 20 to 40% too narrow, by our tests, and can be under half the real one."]}, "run_times": {"this_property": ["r²SCAN single point, 2 runs (7 atoms): 6 s (100 k-points) and 9 s (432 k-points) on 4 vCPUs (AMD EPYC).", "r²SCAN single point with band energies, 2 runs (7 atoms, 169 k-points): 8 s (bands at 3 k-points) and 12 s (bands at 88 k-points) on 4 vCPUs (AMD EPYC).", "r²SCAN+SOC single point with band energies (7 atoms, 98 k-points, with a search for the band edges over many further k-points): 6 s on 16 vCPUs (AMD EPYC).", "Together these used 3.9 vCPU-minutes."]}}